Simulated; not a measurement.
{"formula": "Mn2FeGeN", "space_group": "P4/mmm", "property": "relaxed structure and formation energy", "method": {"name": "r²SCAN", "program": "dft", "known_error": "On magnetic metals in our tests, it missed measured formation enthalpies by 0.08 eV per atom and volumes by 2% on average. Its competing phases and elements may have used any of our builds. Put on one zero, their energies agreed within 0.13 meV per atom in nine of ten, but about one magnetic run in fifty ended in another state."}, "notes": ["A learned potential took the relaxation's first steps, and DFT finished it. No distortion of lower symmetry was looked for, except any that an order of spins or orbitals brings, so the crystal may be unstable against one.", "The hull is built from a list of measured and predicted phases of these elements, in the same method. Most of those were relaxed by a learned potential and then loosely by DFT, which in a few left the potential's cell as it was.", "In our tests the cohesive energies of 22 transition metals missed by 0.4 eV per atom on average, and a compound carries its elements' errors in proportion.", "The states at the Fermi level are averaged over about 0.1 eV.", "Our list of phases has no other structure of this formula, so none was compared.", "r²SCAN can give a metal moments that are too large, or that the real one lacks, and can choose the wrong order.", "r²SCAN's large moments on Mn made several metals' volumes over 5% too large in our tests."], "caution": "Some of these results are doubtful; see the notes after them.", "values": {"formation_energy_eV_per_atom": -0.26, "energy_above_hull_meV_per_atom": 90, "cohesive_energy_eV_per_atom": 4.22, "band_gap_eV": 0.0, "states_at_fermi_level_per_eV_per_atom": 0.34, "unenhanced_sommerfeld_coefficient_mJ_per_K2_per_mol_of_atoms": 0.79, "density_g_per_cm3": 6.87, "volume_Å3_per_atom": 12.21, "magnetic_order": "ferrimagnetic", "kind_of_order_is_decided_in_this_method": false, "net_moment_μB_per_formula_unit": 2.69, "dimensions_of_bonding": 3, "is_polar": false, "nearest_neighbours_Å": {"Fe–N": 1.89, "Mn–N": 2.01, "Mn–Ge": 2.76}, "neighbours": {"Mn": "2 N at 2.01 Å (180° apart), 4 Fe at 2.76 Å, 4 Ge at 2.76 Å and 4 Mn at 2.84 Å", "Fe": "2 N at 1.89 Å (180° apart), 8 Mn at 2.76 Å and 4 Ge at 2.84 Å", "Ge": "8 Mn at 2.76 Å and 4 Fe at 2.84 Å [cuboctahedron]", "N": "2 Fe at 1.89 Å and 4 Mn at 2.01 Å [NFe₂Mn₄ octahedron]"}, "shortest_distances_of_other_pairs_Å": {"Fe–Fe": 3.79, "Ge–Ge": 3.79}, "lowest_mixture_of_other_formulas": [{"formula": "Mn3N2", "space_group": "I4/mmm", "share_of_atoms": 0.5, "formation_energy_eV_per_atom": -0.585, "structure_is_from": "the Materials Project"}, {"formula": "MnFeGe", "space_group": "Pnma", "share_of_atoms": 0.3, "formation_energy_eV_per_atom": -0.157, "structure_is_by_analogy": true}, {"formula": "Fe3Ge", "space_group": "Pm-3m", "share_of_atoms": 0.133, "formation_energy_eV_per_atom": -0.075, "structure_is_from": "the Materials Project"}, {"formula": "Ge", "share_of_atoms": 0.067}], "energy_above_that_mixture_meV_per_atom": 90}, "structure": {"cell": {"a": 4.014, "c": 3.787}, "sites": [["Mn", "2e", 0, 0.5, 0.5], ["Fe", "1a", 0, 0, 0], ["Ge", "1c", 0.5, 0.5, 0], ["N", "1b", 0, 0, 0.5]], "relaxed_in": "r²SCAN", "before_relaxation": {"source": "a calculated one from the Alexandria database", "space_group": "P4/mmm", "cell": {"a": 3.78, "c": 3.827}, "sites": [["Mn", "2e", 0, 0.5, 0.5], ["Fe", "1a", 0, 0, 0], ["Ge", "1c", 0.5, 0.5, 0], ["N", "1b", 0, 0, 0.5]]}}, "notes_on_the_results": {"notes": ["The formation energy is relative to antiferromagnetic δ-Mn (lower in r²SCAN than its usual form), ferromagnetic bcc Fe, diamond Ge and N₂ molecules.", "The magnetic order is undecided, since most of the net moment is that of Fe spins, alone or in chains or layers, on which the other spins' couplings largely cancel, and no order was obtained that differs only in that these alternate.", "In its magnetic order, a distortion strains the crystal by up to 0.5%, which is averaged out in the structure that is given."]}, "run_times": {"relaxation_and_ground_state": ["The learned potential PET-OMat, first guess at the structure, which DFT may not use (5 atoms): 11 s on 4 vCPUs (AMD EPYC).", "r²SCAN single point, 20 runs (spin-polarised): from 7 s (5 atoms, 180 k-points) to 31 s (5 atoms, 1,440 k-points) on 4 vCPUs (Intel Xeon), summing to 6.5 min.", "r²SCAN single point, 2 runs (10 atoms, spin-polarised, light settings): 11 s (6×6×6 k-mesh) and 14 s (288 k-points) on 16 vCPUs (Intel Xeon).", "r²SCAN relaxation, 3 runs (5 atoms, spin-polarised): from 27 s (588 k-points, 6 steps) to 39 s (588 k-points, 7 steps) on 4 vCPUs (Intel Xeon), summing to 97 s.", "r²SCAN relaxation (5 atoms, 588 k-points, spin-polarised, 5 steps): 14 s on 16 vCPUs (Intel Xeon).", "r²SCAN single point with band energies (5 atoms, 1,440 k-points, bands at 569 k-points, spin-polarised): 16 s on 16 vCPUs (Intel Xeon).", "Together these used 48 vCPU-minutes."]}}